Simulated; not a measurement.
{"material": "amorphous SiO₂/largely crystalline HfO₂ with an oxide layer of 75% Ag and 25% Sr", "family": "dipole layers between amorphous silica and largely crystalline hafnia", "design": {"dopant": "Ag", "codopant": "Sr", "share": 25}, "added_cations_1e14_per_cm2": {"Ag": 5.44, "Sr": 1.81}, "method": "Learned potentials made this structure. NEP89 quenched the two films, and PET-MAD relaxed them, and then, with every mass set to 25 u, melted the middle of the stack at 5000 K, held it at 3200 K for 4.5 ps, cooled it to 1400 K in 9 ps and then to 100 K, and relaxed it. r²SCAN in our DFT code at 500 eV (PAW, Γ point, dipole correction) then relaxed it for up to 12 steps, towards 0.12 eV/Å. Atoms tagged 0 stayed where the potentials put them, and those tagged 2 moved as one body. The undoped stacks' and crystalline oxides' values were calculated beforehand in our DFT code, with the same PAW files. A threshold shift is the vacuum step of a blank, which is the same stack with a layer of HfO₂, less this stack's.", "check_against_measurements": {"summary": "This method missed its check against measured shifts twice. At first, against the stack with no layer, only three of La, Al, Y, Mg and Sc had the right sign, where four were asked. The blank was brought in after that, and Ti, Ta, Sr and three lanthanides were tried, the last with Y standing in for them in the melt. Differences between layers were then 0.32 V off (root mean square), where 0.25 was allowed and predicting no change gives 0.44. Against the blank, ten of the 11 shifts were too negative, and two of the three measured as positive weren't reproduced. The most negative shift was about twice the largest reported for it, and for the four new elements with negative measured shifts, differences were no better than predicting none. So the check supports a large change's direction, and not its size. Most measured doses are unknown, and two values are inferred from abstracts. The other elements, and the gap, thickness and energy, are unchecked.", "properties": {"threshold shift": {"bar": "missed, with differences between layers 0.32 V off, where 0.25 was allowed and predicting no change gives 0.44, and two of three measured positive shifts not reproduced", "least_change_taken_as_resolved": "0.75 V"}}}, "limits": "There is no silicon channel, gate metal or fixed charge, and the layer was put at the interface by hand. The potentials have no explicit long-range electrostatics. PET-MAD's energies favour large dipoles more than r²SCAN's do, so it probably exaggerates differences between layers. The slab's free faces can set its gap. The melt's height is fixed by an assumed volume for each oxide, which the added thickness mostly repeats.", "zero_of_the_shifts": "The blank only adds HfO₂ to HfO₂, which should shift nothing, yet its vacuum step lies 0.26 ± 0.05 V from that of the stack with no layer, for an unknown cause. So the zero of these shifts is unsure by about that much, and those from the blank were mostly more negative than the measured ones.", "cells": 123, "threshold_shift_V": {"mean": -1.051, "standard_error": 0.075}, "added_thickness_angstrom": {"mean": 2.067, "standard_error": 0.023}, "slab_gap_r2SCAN_plus_HSE06_opening_eV": {"mean": 3.285, "standard_error": 0.039}, "energy_per_cation_from_crystalline_oxide_eV": {"mean": -0.328, "standard_error": 0.029}, "single_cells_shifts_V": [-0.12, -1.09, -1.12, 0.36, -1.2, 0.86, -2.26, -2.82, -1.32, -1.95, -1.09, -1.43, -1.28, -1.09, -1.57, -0.3, -1.53, -2.77, -0.6, 0.24, -1.2, -0.67, -0.31, 0.22, -0.99, -0.96, -0.98, -0.66, -1.56, -1.51, -1.83, -2.17, -0.34, -1.16, -1.41, -0.76, -2.78, -2.26, -0.83, 0.12, -0.75, -0.61, 0.29, -1.82, 0.64, 0.44, -1.75, -1.51, -2.57, -1.07, -0.26, -1.0, -1.25, -1.09, -1.53, -1.24, -1.44, -1.0, -0.18, -0.94, -1.65, -0.26, -0.47, 0.77, -1.85, -0.6, -3.67, -0.07, -0.96, -1.76, -1.21, 0.44, -1.67, -1.01, -2.42, -1.28, -0.88, -2.01, -0.65, -0.68, -1.47, -1.98, 1.39, -0.79, -1.03, -2.67, -0.6, -0.72, -0.72, -1.08, 0.02, -0.84, -1.92, -0.99, -0.64, -1.27, -2.13, -1.33, -1.54, -0.38, -0.73, -0.98, -0.77, -1.73, -0.85, -0.85, -0.68, -1.43, -2.41, -0.23, -0.18, -0.92, -1.66, -1.66, -1.35, -0.43, -2.1, -0.54, -1.33, -0.82, -1.05, -0.18, -1.02], "report": "Means over 123 cells, each ± its standard error. Learned potentials melted, quenched and relaxed them, and r²SCAN relaxed their middles further.\nLeft out: 3 because an atom of the melt reached an outer face; 2 because the gap was under 0.2 eV.\nThreshold shift from the blank: −1.05 ± 0.07 V. Single cells scatter by 0.83 V, with quartiles of −1.53, −1.02 and −0.63 V.\nThat is a dipole of −0.38 ± 0.03 D for each added cation, counted positive where the hafnia's side is positive.\nFrom the stack with no layer, the shift would be −0.79 ± 0.09 V. The check against measurements didn't settle which zero is better.\nFormal ionic charges on the same atoms, with no electronic screening, would give −2.11 ± 0.29 V from the blank.\nIn 4 of the cells, HSE06 at fixed atoms moves the shift by −0.02 ± 0.02 V. That isn't included.\nNo measured shift was compared for Ag.\nMeasured with Sr alone, in other stacks: the most negative of five caps of unknown dose (Kirsch et al., Applied Physics Letters, 2008), whose shifts were 0.25 to 0.6 V in size (Sivasubramani et al., VLSI Symposium 2007).\nAg: effective coordination number 2.8, with Ag–O bonds of 2.26 Å. Of its oxygens, 57% also bind Si and 53% Hf. Its depths have a standard deviation of 2.0 Å.\nSr: effective coordination number 5.1, with Sr–O bonds of 2.52 Å. Of its oxygens, 47% also bind Si and 64% Hf. Its depths have a standard deviation of 1.9 Å.\nAgainst the stack with no layer, Si–O–Si bridges change by −0.4 ± 0.2 a cell, and oxygens on just one Si by +0.9 ± 0.3. Against the blank, whose HfO₂ itself opens about two bridges, they change by +1.6 ± 0.2 and −3.1 ± 0.3.\nThickness added to the stack with no layer: +2.07 ± 0.02 Å. The melt was held 2.13 Å taller, by an assumed 29.4 Å³ for each added cation with its oxygen, so this thickness mostly repeats an input.\nGap of the whole slab: 3.29 ± 0.04 eV, against 5.09 in the blank. It is r²SCAN's mean of 2.19 eV, plus the 1.09 eV that HSE06 adds in 4 of the cells.\nIn r²SCAN the highest filled state lies 49% on O, 47% on Ag, with 6% in the two unmelted outer layers. In r²SCAN the lowest empty state lies 48% on Ag, 42% on O, with 6% in the two unmelted outer layers. A state's shares are as our DFT code divides it among the atoms, and another division would give other shares.\nEnergy to take in a cation from Ag₂O (space group 224, relaxed in r²SCAN in VASP) and SrO (space group 225, relaxed in r²SCAN in VASP): −0.33 ± 0.03 eV. It includes what the fast quench leaves in the glass.\nr²SCAN's root mean square force on the melted atoms was 0.25 eV/Å before it relaxed them. The largest force left in a cell has a median of 0.11 eV/Å, and is at most 2.66.", "run_times": ["melt and quench of 2 cells with the learned potential PET-MAD, 64 runs (157 atoms): 2,708 to 5,599 s each on 4 vCPUs (AMD EPYC, Intel Xeon).", "r²SCAN relaxation in our DFT code, 125 runs (157 atoms): 108 to 845 s each on 16 vCPUs (AMD EPYC, Intel Xeon).", "HSE06 single point in our DFT code, 4 runs (157 atoms): 424 to 968 s each on 16 vCPUs (AMD EPYC, Intel Xeon)."]}